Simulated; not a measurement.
{"formula": "AgGaTeSe", "space_group": "I2_12_12_1", "property": "relaxed structure and formation energy", "method": {"name": "r²SCAN+rVV10", "program": "dft", "known_error": "On compounds with a large volume per atom in our tests, it missed measured formation enthalpies by 0.06 eV per atom and volumes by 1.7% on average. Its competing phases and elements may have used any of our builds. Put on one zero, their energies agreed within 0.13 meV per atom in nine of ten, but about one magnetic run in fifty ended in another state."}, "notes": ["A learned potential took the relaxation's first steps, and DFT finished it. No distortion of lower symmetry was looked for, except any that an order of spins or orbitals brings, so the crystal may be unstable against one.", "The values with spin–orbit coupling rest on a further run, with no atom moved. All the others leave it out.", "The hull is built from a list of measured and predicted phases of these elements, in the same method. Most of those were relaxed by a learned potential and then loosely by DFT, which in a few left the potential's cell as it was.", "In our tests the cohesive energies of 22 transition metals missed by 0.4 eV per atom on average, and a compound carries its elements' errors in proportion.", "The formation energy is relative to fcc Ag, α-Ga, trigonal Te and trigonal Se.", "Our list of phases has no other structure of this formula, so none was compared.", "The relaxed crystal is itself among the listed phases, one from the Materials Project.", "r²SCAN+rVV10 puts Cu's and Ag's filled d levels too high, so such a compound's gap is typically 0.6 to 1.1 eV too narrow, and can close.", "With spin–orbit coupling a gap in r²SCAN+rVV10 is usually too narrow, so it needn't be nearer the real one than the gap without."], "structure": {"cell": {"a": 6.056, "b": 6.284, "c": 11.436}, "sites": [["Ag", "4c", 0, 0.25, 0.1086], ["Ga", "4c", 0, 0.25, 0.6192], ["Te", "4a", 0.7381, 0, 0.25], ["Se", "4b", 0.25, 0.9623, 0]], "relaxed_in": "r²SCAN+rVV10", "before_relaxation": {"source": "a calculated one from the Materials Project", "space_group": "I2_12_12_1", "cell": {"a": 6.204, "b": 6.293, "c": 11.731}, "sites": [["Ag", "4c", 0, 0.25, 0.1203], ["Ga", "4c", 0, 0.25, 0.6158], ["Te", "4a", 0.732, 0, 0.25], ["Se", "4b", 0.25, 0.9694, 0]]}}, "values": {"formation_energy_eV_per_atom": -0.395, "energy_above_hull_meV_per_atom": 15, "cohesive_energy_eV_per_atom": 3.25, "band_gap_eV": 0.81, "gap_is_direct": true, "least_direct_gap_eV": 0.81, "density_g_per_cm3": 5.86, "volume_Å3_per_atom": 27.2, "magnetic_order": "none", "formation_energy_with_spin_orbit_eV_per_atom": -0.39, "band_gap_with_spin_orbit_eV": 0.67, "least_direct_gap_with_spin_orbit_eV": 0.67, "dimensions_of_bonding": 3, "is_polar": false, "nearest_neighbours_Å": {"Ga–Se": 2.44, "Ga–Te": 2.6, "Ag–Se": 2.67}, "neighbours": {"Ag": "2 Se at 2.67 Å and 2 Te at 2.76 Å [AgSe₂Te₂ tetrahedron, angles 102 to 124°]", "Ga": "2 Se at 2.44 Å and 2 Te at 2.60 Å [GaSe₂Te₂ tetrahedron]", "Te": "2 Ga at 2.60 Å and 2 Ag at 2.76 Å", "Se": "2 Ga at 2.44 Å and 2 Ag at 2.67 Å"}, "shortest_distances_of_other_pairs_Å": {"Ag–Ag": 3.92}, "lowest_mixture_of_other_formulas": [{"formula": "Ga2Se3", "space_group": "Cc", "share_of_atoms": 0.417, "formation_energy_eV_per_atom": -0.694, "structure_is_from": "the Materials Project"}, {"formula": "AgGaTe2", "space_group": "I-42d", "share_of_atoms": 0.333, "formation_energy_eV_per_atom": -0.301, "structure_is_from": "the Materials Project"}, {"formula": "Ag2Te", "space_group": "P2_1/c", "share_of_atoms": 0.25, "formation_energy_eV_per_atom": -0.081, "structure_is_from": "the Materials Project"}], "energy_above_that_mixture_meV_per_atom": 15}, "notes_on_the_results": {"notes": ["Through its 2 Te and 2 Se, Ag shares corners with 4 Ag (Ag–Se/Te–Ag 95 to 110°) and 8 Ga. Through its 2 Te and 2 Se, Ga shares corners with 8 Ag and 4 Ga (Ga–Se/Te–Ga 113 to 114°).", "No moments survive from a start with parallel spins.", "The band gap is direct, at Γ."]}, "run_times": {"relaxation_and_ground_state": ["r²SCAN+rVV10 single point, 4 runs (8 atoms): from 9 s (72 k-points) to 18 s (180 k-points) on 4 vCPUs (AMD EPYC), summing to 54 s.", "r²SCAN+rVV10 relaxation (8 atoms, 96 k-points, 7 steps): 10 s on 16 vCPUs (AMD EPYC).", "r²SCAN+rVV10 single point with band energies (8 atoms, 5×5×5 k-mesh, bands at 102 k-points): 11 s on 16 vCPUs (AMD EPYC).", "r²SCAN+rVV10 single point with band energies (8 atoms, 5×5×5 k-mesh, bands at 14 k-points): 19 s on 4 vCPUs (AMD EPYC).", "r²SCAN+rVV10+SOC single point with band energies, 2 runs (8 atoms, 72 k-points): 12 s (bands at 9 k-points) and 20 s (with a search for the band edges over many further k-points) on 16 vCPUs (AMD EPYC).", "Together these used 19 vCPU-minutes."]}}